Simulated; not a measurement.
{"formula": "CaYCu2", "space_group": "Amm2", "property": "optical response and colour of a metal", "method": {"name": "r²SCAN", "program": "dft", "known_error": "In our tests on 21 metals, its reflectance near 633 nm missed the measured one by 4 percentage points in the median, but by 19 to 28 in copper, TiN and AuAl₂, and in an earlier test by 38 in VN."}, "notes": ["The spectrum is that of independent particles, without local fields or spin–orbit coupling. The free electrons' damping isn't calculated, but taken as 0.1 eV. The transitions between bands are smeared by 0.1 eV, and their lifetimes, which would smooth peaks and dips, are left out.", "A reflectance is a flat surface's at normal incidence, and the colour is that of its mirror reflection in daylight. They and ε are means over polarisations. The film is free-standing and has that mean ε, and the sunlight is AM1.5G. The sphere is far smaller than the wavelength, and a value for a range is a mean over photon energy.", "r²SCAN puts the filled d bands of Cu too high, so any transitions from them begin too low, in a true metal by some tenths of an eV.", "The lowest plasmon is taken as the first energy at which ε₁ rises through zero with an ε₂ under 2, or under 5 if that zero is sharp. The strongest peak of energy loss can lie far higher. Over 8 eV ε₁ often grazes zero, so the plasmon can be many eV wide, and another zero could have counted. Its energy hasn't been tested against measurement."], "values": {"unscreened_plasma_energy_of_free_electrons_eV": 3.82, "least_unscreened_plasma_energy_over_polarisations_eV": 3.07, "polarisation_of_plasmon_and_onset": "along a", "lowest_plasmon_eV": 11.5, "interband_onset_eV": null, "reflectance_percent": {"450 nm": 49, "550 nm": 61, "633 nm": 71, "650 nm": 72}, "permittivity_at_633_nm": {"ε1": -11, "ε2": 8.9}, "interband_ε2": {"0.5 eV": 84, "0.75 eV": 67, "1 eV": 40, "1.25 eV": 28, "1.5 eV": 19, "2 eV": 8.3, "3 eV": 5.7, "5 eV": 3.8}, "plasmonic_quality_−ε1/ε2_at_633_nm": 1.2, "colour_CIELAB": {"L*": 83, "a*": 0, "b*": 13, "C*": 13}, "sunlight_absorbed_by_an_opaque_piece_percent": 32, "daylight_through_a_10_nm_film_percent": 44, "width_of_hyperbolic_range_eV": 0.0, "absorption_of_a_small_sphere_in_water_um2_per_um3": {"400 to 700 nm": 35, "700 to 1350 nm": 4.3}, "mean_interband_ε2_from_800_to_2500_nm": 45}, "structure": {"cell": {"a": 4.306, "b": 3.913, "c": 10.632}, "sites": [["Ca", "2a", 0, 0, 0], ["Y", "2b", 0.5, 0, 0.2803], ["Cu", "2a", 0, 0, 0.7109], ["Cu", "2b", 0.5, 0, 0.5807]], "relaxed_in": "r²SCAN", "starting_structure": "a calculated one from the Alexandria database"}, "ground_state": {"method": "r²SCAN", "program": "dft", "energy_above_hull_meV_per_atom": 46, "magnetic_order": "none"}, "notes_on_the_results": {"notes": ["The free electrons' plasma energy is 3.82 eV (4.4 along a, 3.9 along b and 3.1 along c). The plasmon is given for light polarised along a, where the crystal conducts best. That polarisation's ε₁ first rises through zero at 3.42 eV, but with an ε₂ of 5.1 that is too damped to count as a plasmon. The lowest zero that is sharp, or has little loss, is the plasmon at 11.50 eV.", "Up to 8 eV, the mean ε₂ of the transitions between bands has local peaks of 6.5 at 4.0 eV and 3.3 at 7.0 eV. For light polarised along a, the ε₂ of the transitions between bands is already over 1 at 0.3 eV, the lowest energy that is looked at, so no onset is given. A clear window, in which it stays under 1 just above the plasmon, is looked for only where the plasmon lies under 5 eV.", "At 633 nm, depending on the polarisation, it reflects 69% along a, 72% along b and 71% along c, a contrast of 3 points.", "The absorption of a small sphere of it in water has no strong, clear peak between 0.5 and 5 eV, but rises to 107 μm² per μm³ by 5 eV. The sphere's plasmon needs ε₁ near −3.5 and a small ε₂.", "From 5.94 eV to 7.05 eV, ε₁ is negative for one polarisation and positive for another, and that is the widest of several such stretches. But to count as hyperbolic it has to be larger in size than ε₂ in both, and no such range is 0.05 eV wide. Within that stretch it comes nearest at 6.80 eV, where ε is 0.51 + 3.5i along a, 0.18 + 2.7i along b and −0.40 + 2.8i along c."]}, "run_times": {"this_property": ["r²SCAN single point with independent-particle optics (4 atoms, 672 k-points, 336-point k-mesh for the optics, 66 bands, k·p interpolation between the k-points): 51 s on 4 vCPUs (AMD EPYC)."]}}